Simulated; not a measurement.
{"material": "amorphous SiO₂/largely crystalline HfO₂ with an oxide layer of 50% Po and 50% Th", "family": "dipole layers between amorphous silica and largely crystalline hafnia", "design": {"dopant": "Th", "codopant": "Po", "share": 50}, "added_cations_1e14_per_cm2": {"Po": 3.63, "Th": 3.63}, "method": "Learned potentials made this structure. NEP89 quenched the two films, and PET-MAD relaxed them, and then, with every mass set to 25 u, melted the middle of the stack at 5000 K, held it at 3200 K for 4.5 ps, cooled it to 1400 K in 9 ps and then to 100 K, and relaxed it. r²SCAN at 500 eV (PAW, Γ point, dipole correction) then relaxed it for up to 12 steps, towards 0.12 eV/Å. Atoms tagged 0 stayed where the potentials put them, and those tagged 2 moved as one body. The undoped stacks' and crystalline oxides' values were calculated beforehand in the DFT code, with the same PAW files. A threshold shift is the vacuum step of a blank, which is the same stack with a layer of HfO₂, less this stack's.", "check_against_measurements": "This method missed its check: for six elements, differences between mean shifts were 0.32 V off, where 0.25 was allowed and predicting no change gives 0.44. That supports a large change's direction, and not its size. The other quantities are unchecked. No measured shift was compared for Po. No measured shift was compared for Th.", "limits": "There is no silicon channel, gate metal or fixed charge, and the layer was put at the interface by hand. The potentials have no explicit long-range electrostatics. PET-MAD's energies favour large dipoles more than r²SCAN's do, so it probably exaggerates differences between layers. The slab's free faces can set its gap. The melt's height is fixed by an assumed volume for each oxide, which the added thickness mostly repeats.", "note": "This is one small glass. Its step scatters from glass to glass by 0.6 to 1.2 V, depending on the layer, so only the mean of many is a prediction. A state's shares are as the DFT code divides it among the atoms, and another division would give other shares.", "zero_of_the_shifts": "The blank only adds HfO₂ to HfO₂, which should shift nothing, yet its vacuum step lies 0.26 ± 0.05 V from that of the stack with no layer, for an unknown cause. So the zero of these shifts is unsure by about that much, and those from the blank were mostly more negative than the measured ones.", "threshold_shift_of_all_cells_V": {"mean": -0.834, "standard_error": 0.07, "cells": 127, "mean_from_the_stack_with_no_layer": -0.569}, "r2SCAN": {"vacuum_step_hafnia_less_silica_eV": -0.064, "slab_gap_eV": 2.645, "highest_filled_state_shares": {"O": 0.95, "Si": 0.0, "Hf": 0.05, "Po": 0.0, "Th": 0.0}, "lowest_empty_state_shares": {"O": 0.49, "Si": 0.02, "Hf": 0.01, "Po": 0.42, "Th": 0.06}, "threshold_shift_V": -1.935, "largest_force_left_eV_per_angstrom": 0.111, "dopants": {"Po": {"effective_coordination_number": 3.56, "oxygen_bond_angstrom": 2.076, "share_of_its_oxygens_on_Si": 0.43, "share_of_its_oxygens_on_Hf": 0.5}, "Th": {"effective_coordination_number": 5.35, "oxygen_bond_angstrom": 2.326, "share_of_its_oxygens_on_Si": 0.45, "share_of_its_oxygens_on_Hf": 0.64}}, "Si_O_Si_bridges": 40, "oxygens_on_one_Si": 16, "O_O_bonds": 0}, "HSE06_on_that_structure": {"vacuum_step_hafnia_less_silica_eV": -0.051, "slab_gap_eV": 3.574}, "structure_from_the_learned_potentials": {"cell_angstrom": [10.5, 10.5, 30.0], "elements": "O O O O Si O O Si O O O Si O O Si O O Si O O O O O O O O O O Si O Si O Si O O Si O Si O O O O Si O Si O O Si O O Si Si Si O O Si O O O O O Si Si O Si Si O Si Si Si O O O O O O O O O O O Hf Hf O Hf Hf O O O O O O O O O O O O O Hf O Hf O Hf O O O Hf O O O O Hf O O O O O Hf O Hf O Hf Hf Hf Hf Hf Hf Hf Hf O O O Hf Hf O O Hf O O O Hf O Hf O O O O Po Po O O Th Po O O Th Th O O O Th O O O O Po O", "tags": "101111010100111100110011010010011000100010010101010101110000000101001001112111112221212111222121222222121211122211112212112111112122122222221112111111111111111111111111", "positions_angstrom": [[0.968, 1.777, 10.176], [8.316, 8.392, 5.591], [6.422, 0.403, 10.69], [8.12, 4.182, 12.322], [0.158, 1.576, 11.592], [9.03, 1.724, 11.466], [6.318, 6.711, 5.412], [5.221, 3.6, 10.319], [1.421, 1.264, 5.666], [2.447, 8.471, 11.631], [6.534, 1.057, 6.091], [5.37, 5.598, 6.104], [2.438, 4.726, 13.749], [4.488, 4.748, 9.387], [1.122, 9.232, 11.129], [6.848, 3.192, 10.214], [9.181, 1.003, 5.732], [1.27, 0.757, 8.963], [10.445, 8.889, 18.239], [4.114, 9.867, 10.401], [0.269, 9.429, 5.867], [5.67, 9.144, 5.899], [8.143, 7.333, 12.306], [3.487, 7.346, 9.491], [2.613, 5.385, 7.707], [5.15, 4.249, 11.803], [7.86, 4.992, 8.268], [8.038, 2.604, 7.449], [3.16, 3.802, 14.9], [3.978, 0.631, 5.867], [2.709, 4.539, 6.323], [9.189, 6.26, 10.108], [3.891, 8.269, 10.815], [3.137, 3.019, 6.62], [5.168, 0.045, 8.164], [8.206, 8.943, 8.491], [1.24, 9.767, 9.626], [0.126, 0.5, 6.25], [1.202, 4.577, 5.73], [2.591, 0.856, 8.036], [0.732, 2.541, 12.737], [9.595, 8.329, 7.912], [6.825, 8.054, 6.173], [5.104, 7.644, 11.647], [2.78, 1.459, 6.535], [4.563, 2.089, 9.949], [8.992, 4.563, 5.929], [8.937, 7.598, 10.937], [10.44, 6.802, 5.938], [7.691, 5.621, 14.846], [10.389, 5.257, 6.411], [5.704, 2.221, 14.907], [3.793, 6.082, 8.548], [0.774, 9.492, 15.133], [9.415, 3.693, 10.066], [4.403, 7.851, 15.156], [3.939, 5.173, 5.435], [8.042, 10.459, 7.925], [7.034, 8.044, 7.802], [0.086, 0.824, 7.862], [4.993, 6.322, 7.504], [9.786, 8.22, 6.297], [7.77, 4.099, 6.918], [8.211, 8.768, 10.082], [9.235, 4.966, 9.138], [5.067, 0.528, 9.733], [6.305, 4.276, 6.26], [5.329, 0.082, 6.541], [8.236, 3.155, 11.087], [7.97, 1.132, 6.814], [10.423, 5.112, 8.046], [6.976, 0.132, 16.996], [5.169, 1.469, 18.362], [2.941, 5.202, 19.418], [5.546, 7.017, 24.534], [10.327, 4.287, 15.03], [6.494, 4.02, 18.706], [1.385, 3.189, 20.356], [1.752, 9.983, 20.12], [4.869, 9.152, 18.916], [8.308, 1.766, 22.772], [1.588, 8.763, 24.16], [4.175, 0.014, 23.061], [0.821, 6.574, 16.803], [9.422, 3.516, 23.061], [8.57, 4.82, 19.38], [5.587, 5.26, 22.578], [4.567, 3.477, 20.848], [6.926, 6.071, 20.113], [9.578, 10.314, 20.931], [7.988, 7.012, 24.586], [2.736, 0.014, 24.585], [3.059, 5.264, 22.772], [3.939, 8.989, 14.068], [0.295, 7.016, 24.532], [9.123, 7.323, 20.87], [5.546, 3.513, 24.536], [0.338, 8.762, 22.575], [2.736, 3.513, 24.588], [1.588, 5.263, 24.16], [7.987, 0.013, 24.584], [6.84, 8.762, 24.161], [4.291, 0.02, 20.988], [1.588, 1.761, 24.16], [4.436, 7.034, 20.884], [0.336, 5.264, 22.574], [2.885, 10.099, 16.662], [1.466, 8.56, 16.944], [4.818, 6.032, 17.99], [3.059, 1.765, 22.772], [8.31, 8.763, 22.771], [8.308, 5.265, 22.77], [1.292, 5.172, 20.606], [6.694, 2.779, 16.085], [9.154, 0.733, 18.094], [8.981, 3.164, 18.381], [7.987, 3.515, 24.588], [5.586, 1.756, 22.578], [3.382, 8.738, 20.195], [0.336, 1.755, 22.576], [2.773, 5.99, 17.568], [10.365, 6.73, 14.062], [6.839, 1.762, 24.162], [0.281, 8.702, 20.356], [4.967, 10.184, 17.266], [4.998, 5.249, 19.94], [5.296, 1.642, 20.377], [9.554, 5.964, 15.884], [4.173, 3.515, 23.064], [7.357, 1.939, 18.042], [2.736, 7.013, 24.586], [5.587, 8.761, 22.578], [5.463, 8.543, 16.15], [9.425, 0.014, 23.059], [6.839, 5.263, 24.162], [3.059, 8.764, 22.771], [0.296, 3.516, 24.53], [4.174, 7.016, 23.061], [5.546, 0.015, 24.534], [0.295, 0.014, 24.532], [2.585, 7.892, 18.449], [8.588, 9.473, 17.402], [8.304, 5.687, 17.428], [9.425, 7.014, 23.059], [4.797, 0.956, 15.357], [2.466, 2.356, 14.903], [1.642, 7.278, 20.8], [3.165, 4.474, 16.353], [9.665, 8.661, 13.893], [6.123, 10.352, 12.701], [8.959, 8.174, 15.767], [10.414, 8.176, 11.358], [6.262, 5.128, 16.543], [0.46, 4.62, 13.18], [3.054, 7.379, 15.944], [6.322, 1.805, 13.438], [10.287, 1.804, 20.019], [2.635, 0.254, 14.534], [4.803, 3.6, 14.616], [0.704, 0.042, 12.093], [5.125, 6.486, 14.595], [6.386, 5.767, 12.829], [7.214, 1.494, 20.0], [7.696, 8.329, 18.634], [10.451, 5.491, 19.28], [9.212, 3.626, 20.951], [7.18, 8.05, 20.552], [7.901, 9.978, 13.433]]}, "structure_after_r2SCAN": {"cell_angstrom": [10.5, 10.5, 30.0], "elements": "O O O O Si O O Si O O O Si O O Si O O Si O O O O O O O O O O Si O Si O Si O O Si O Si O O O O Si O Si O O Si O O Si Si Si O O Si O O O O O Si Si O Si Si O Si Si Si O O O O O O O O O O O Hf Hf O Hf Hf O O O O O O O O O O O O O Hf O Hf O Hf O O O Hf O O O O Hf O O O O O Hf O Hf O Hf Hf Hf Hf Hf Hf Hf Hf O O O Hf Hf O O Hf O O O Hf O Hf O O O O Po Po O O Th Po O O Th Th O O O Th O O O O Po O", "tags": "101111010100111100110011010010011000100010010101010101110000000101001001112111112221212111222121222222121211122211112212112111112122122222221112111111111111111111111111", "positions_angstrom": [[0.96, 1.77, 10.188], [8.316, 8.392, 5.591], [6.191, 0.329, 10.814], [8.048, 4.093, 12.326], [0.038, 1.55, 11.545], [8.913, 1.647, 11.329], [6.318, 6.711, 5.412], [5.146, 3.573, 10.299], [1.421, 1.264, 5.666], [2.268, 8.389, 11.508], [6.534, 1.057, 6.091], [5.37, 5.598, 6.104], [1.823, 4.744, 13.879], [4.47, 4.766, 9.381], [0.949, 9.201, 11.112], [6.766, 3.177, 10.175], [9.181, 1.003, 5.732], [1.27, 0.757, 8.963], [9.716, 8.838, 18.118], [3.878, 9.917, 10.307], [0.269, 9.429, 5.867], [5.67, 9.144, 5.899], [7.888, 7.238, 12.19], [3.456, 7.363, 9.435], [2.613, 5.385, 7.707], [5.015, 4.184, 11.78], [7.86, 4.992, 8.268], [8.038, 2.604, 7.449], [2.633, 3.811, 14.93], [3.978, 0.631, 5.867], [2.709, 4.539, 6.323], [9.188, 6.269, 10.079], [3.722, 8.325, 10.748], [3.137, 3.019, 6.62], [5.168, 0.045, 8.164], [8.206, 8.943, 8.491], [1.099, 9.763, 9.614], [0.126, 0.5, 6.25], [1.202, 4.577, 5.73], [2.591, 0.856, 8.036], [0.462, 2.499, 12.762], [9.595, 8.329, 7.912], [6.825, 8.054, 6.173], [4.934, 7.81, 11.653], [2.78, 1.459, 6.535], [4.477, 2.089, 9.892], [8.992, 4.563, 5.929], [8.803, 7.56, 10.922], [10.44, 6.802, 5.938], [7.061, 5.61, 14.794], [10.389, 5.257, 6.411], [5.127, 2.19, 14.826], [3.793, 6.082, 8.548], [0.118, 9.52, 15.1], [9.36, 3.693, 10.073], [3.697, 7.852, 15.023], [3.939, 5.173, 5.435], [8.042, 10.459, 7.925], [7.034, 8.044, 7.802], [0.086, 0.824, 7.862], [4.993, 6.322, 7.504], [9.786, 8.22, 6.297], [7.77, 4.099, 6.918], [8.146, 8.771, 10.069], [9.235, 4.966, 9.138], [4.961, 0.517, 9.729], [6.305, 4.276, 6.26], [5.329, 0.082, 6.541], [8.145, 3.115, 11.049], [7.97, 1.132, 6.814], [10.423, 5.112, 8.046], [6.222, 0.084, 16.945], [4.35, 1.417, 18.261], [2.138, 5.168, 19.328], [4.627, 6.981, 24.439], [9.647, 4.185, 15.072], [5.698, 4.009, 18.636], [0.569, 3.197, 20.352], [0.883, 9.939, 20.021], [4.215, 9.077, 18.965], [7.39, 1.73, 22.677], [0.67, 8.727, 24.066], [3.256, -0.022, 22.966], [0.168, 6.502, 16.795], [8.503, 3.48, 22.966], [7.748, 4.794, 19.365], [4.668, 5.225, 22.483], [3.71, 3.438, 20.76], [6.095, 6.097, 20.066], [8.686, 10.266, 20.824], [7.069, 6.976, 24.492], [1.817, -0.022, 24.49], [2.141, 5.228, 22.678], [3.232, 9.052, 13.998], [-0.624, 6.98, 24.438], [8.254, 7.315, 20.79], [4.627, 3.477, 24.441], [-0.581, 8.726, 22.481], [1.818, 3.477, 24.494], [0.669, 5.227, 24.066], [7.068, -0.023, 24.49], [5.922, 8.727, 24.067], [3.377, 0.019, 20.886], [0.67, 1.726, 24.066], [3.54, 7.0, 20.832], [-0.582, 5.228, 22.479], [2.218, 10.077, 16.649], [0.773, 8.527, 16.875], [4.129, 6.125, 18.044], [2.14, 1.729, 22.677], [7.392, 8.727, 22.677], [7.389, 5.229, 22.676], [0.483, 5.163, 20.56], [5.991, 2.787, 16.067], [8.395, 0.701, 18.022], [8.184, 3.131, 18.351], [7.068, 3.479, 24.493], [4.668, 1.72, 22.484], [2.533, 8.722, 20.157], [-0.583, 1.719, 22.482], [2.14, 5.997, 17.523], [9.809, 6.637, 14.099], [5.92, 1.726, 24.068], [-0.601, 8.661, 20.278], [4.257, 10.074, 17.294], [4.182, 5.245, 19.971], [4.432, 1.613, 20.288], [8.896, 5.893, 15.918], [3.255, 3.479, 22.97], [6.586, 1.892, 18.006], [1.818, 6.977, 24.491], [4.668, 8.726, 22.483], [4.743, 8.485, 16.079], [8.506, -0.021, 22.964], [5.92, 5.228, 24.068], [2.14, 8.728, 22.676], [-0.623, 3.48, 24.435], [3.255, 6.98, 22.967], [4.628, -0.021, 24.439], [-0.624, -0.022, 24.438], [1.924, 7.888, 18.357], [7.871, 9.456, 17.308], [7.558, 5.66, 17.384], [8.506, 6.978, 22.964], [4.198, 0.902, 15.16], [1.846, 2.442, 15.194], [0.811, 7.282, 20.697], [2.95, 4.57, 16.323], [9.136, 8.565, 13.887], [5.626, 10.337, 12.78], [8.342, 8.098, 15.713], [10.234, 8.177, 11.432], [5.478, 5.133, 16.573], [-0.148, 4.546, 13.263], [2.351, 7.359, 15.818], [5.973, 1.748, 13.483], [9.492, 1.771, 19.976], [1.99, 0.372, 14.579], [4.183, 3.489, 14.405], [0.569, 0.021, 12.065], [4.47, 6.543, 14.384], [6.023, 5.849, 12.848], [6.355, 1.441, 19.933], [6.977, 8.348, 18.567], [9.612, 5.476, 19.261], [8.334, 3.574, 20.88], [6.325, 8.08, 20.431], [7.283, 9.75, 13.6]]}, "run_times": ["melt and quench of 2 cells with the learned potential PET-MAD, 64 runs (168 atoms): 4,283 to 6,099 s each on 4 vCPUs (AMD EPYC).", "r²SCAN relaxation, 128 runs (168 atoms): 510 to 3,477 s each on 16 vCPUs (AMD EPYC, Intel Xeon).", "HSE06 single point, 4 runs (168 atoms): 760 to 1,526 s each on 16 vCPUs (AMD EPYC, Intel Xeon)."]}